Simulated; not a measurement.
{"material": "amorphous SiO₂/largely crystalline HfO₂ with an oxide layer of 75% Dy and 25% Na", "family": "dipole layers between amorphous silica and largely crystalline hafnia", "design": {"dopant": "Na", "codopant": "Dy", "share": 75}, "added_cations_1e14_per_cm2": {"Dy": 5.44, "Na": 1.81}, "method": "Learned potentials made this structure. NEP89 quenched the two films, and PET-MAD relaxed them, and then, with every mass set to 25 u, melted the middle of the stack at 5000 K, held it at 3200 K for 4.5 ps, cooled it to 1400 K in 9 ps and then to 100 K, and relaxed it. r²SCAN in our DFT code at 500 eV (PAW, Γ point, dipole correction) then relaxed it for up to 12 steps, towards 0.12 eV/Å. Atoms tagged 0 stayed where the potentials put them, and those tagged 2 moved as one body. The undoped stacks' and crystalline oxides' values were calculated beforehand in our DFT code, with the same PAW files. A threshold shift is the vacuum step of a blank, which is the same stack with a layer of HfO₂, less this stack's. The learned potential is poor for open 4f shells, so it melted Y in place of Dy, and only the DFT relaxation tells the two apart. There Dy is trivalent, with its 4f electrons held in the core, so their levels are left out of the gap.", "check_against_measurements": "This method missed its check: for six elements, differences between mean shifts were 0.32 V off, where 0.25 was allowed and predicting no change gives 0.44. That supports a large change's direction, and not its size. The other quantities are unchecked. Measured with Dy alone, in other stacks: about −0.25 V from a 1 nm cap, of which an unknown share reached the interface (Van Elshocht et al., Journal of Vacuum Science and Technology B 27, 209, 2009). No measured shift was compared for Na.", "limits": "There is no silicon channel, gate metal or fixed charge, and the layer was put at the interface by hand. The potentials have no explicit long-range electrostatics. PET-MAD's energies favour large dipoles more than r²SCAN's do, so it probably exaggerates differences between layers. The slab's free faces can set its gap. The melt's height is fixed by an assumed volume for each oxide, which the added thickness mostly repeats.", "note": "This is one small glass. Its step scatters from glass to glass by 0.6 to 1.2 V, depending on the layer, so only the mean of many is a prediction. A state's shares are as our DFT code divides it among the atoms, and another division would give other shares.", "caution": "Some of these results are doubtful; see the notes after them.", "zero_of_the_shifts": "The blank only adds HfO₂ to HfO₂, which should shift nothing, yet its vacuum step lies 0.26 ± 0.05 V from that of the stack with no layer, for an unknown cause. So the zero of these shifts is unsure by about that much, and those from the blank were mostly more negative than the measured ones.", "threshold_shift_of_all_cells_V": {"mean": -0.84, "standard_error": 0.089, "cells": 127, "mean_from_the_stack_with_no_layer": -0.579}, "r2SCAN": {"vacuum_step_hafnia_less_silica_eV": 0.816, "slab_gap_eV": 3.296, "highest_filled_state_shares": {"O": 0.95, "Si": 0.0, "Hf": 0.05, "Dy": 0.0, "Na": 0.0}, "lowest_empty_state_shares": {"O": 0.64, "Si": 0.32, "Hf": 0.0, "Dy": 0.01, "Na": 0.02}, "threshold_shift_V": -2.424, "largest_force_left_eV_per_angstrom": 0.758, "dopants": {"Dy": {"effective_coordination_number": 5.05, "oxygen_bond_angstrom": 2.246, "share_of_its_oxygens_on_Si": 0.48, "share_of_its_oxygens_on_Hf": 0.62}, "Na": {"effective_coordination_number": 3.15, "oxygen_bond_angstrom": 2.339, "share_of_its_oxygens_on_Si": 0.62, "share_of_its_oxygens_on_Hf": 0.5}}, "Si_O_Si_bridges": 42, "oxygens_on_one_Si": 12, "O_O_bonds": 0}, "structure_from_the_learned_potentials": {"cell_angstrom": [10.5, 10.5, 29.0], "elements": "O O O Si O Si O Si O O O Si Si O Si O Si O O Si O O O Si Si O O O Si Si O Si O Si O Si O Si O Si O O Si O Si O O O O Si O O O O O O O O O O Si O Si O Si O O O O O Si O Hf Hf O Hf O O O O O O Hf O Hf Hf O Hf O Hf O O O O O Hf Hf Hf O O Hf O Hf O O O O Hf Hf O O O Hf O O O Hf O O Hf O O O Hf O O O O O O Hf O Hf O O O Hf O O Hf O O Hf O Dy O Na O O O Na Dy Dy O O O O O O Dy Dy Dy", "tags": "111010011010001111101001000000111001010101100100101101010011110010001110222112122122121111221112111212121121212122121122212221212111212212121221111111111111111111", "positions_angstrom": [[2.602, 5.958, 10.066], [3.849, 1.854, 11.592], [4.77, 0.136, 9.908], [3.048, 6.274, 8.541], [5.67, 5.512, 9.65], [3.704, 4.766, 6.076], [3.866, 1.414, 7.586], [3.645, 0.347, 11.061], [2.028, 10.422, 14.44], [5.513, 8.206, 5.461], [4.964, 2.865, 13.808], [8.765, 9.824, 6.394], [5.03, 0.634, 8.403], [2.208, 0.648, 5.637], [2.595, 9.222, 13.508], [9.737, 9.127, 14.209], [5.628, 7.073, 9.108], [7.449, 10.111, 14.346], [8.418, 1.473, 9.934], [8.962, 6.721, 6.585], [3.533, 8.312, 14.482], [8.94, 5.704, 7.864], [10.147, 10.12, 5.549], [2.334, 4.759, 11.167], [7.987, 1.631, 8.38], [7.657, 6.452, 5.614], [0.04, 3.918, 9.022], [5.44, 9.821, 7.511], [5.764, 9.775, 5.904], [8.961, 4.293, 8.661], [5.646, 7.59, 13.02], [8.541, 9.593, 13.264], [1.04, 1.631, 8.678], [3.611, 1.467, 5.986], [2.461, 5.691, 5.473], [6.752, 7.495, 11.902], [8.666, 0.412, 7.583], [9.557, 0.835, 10.872], [1.766, 6.825, 7.719], [1.124, 0.074, 9.082], [6.324, 6.992, 7.658], [8.11, 4.341, 10.054], [4.596, 3.127, 12.316], [6.371, 1.542, 8.453], [6.106, 6.777, 6.053], [5.839, 7.715, 15.794], [8.414, 3.063, 7.731], [5.112, 5.533, 5.65], [3.682, 9.881, 12.369], [1.471, 6.856, 6.11], [6.307, 7.886, 10.33], [2.314, 10.418, 10.177], [4.819, 0.511, 5.309], [3.616, 4.48, 12.136], [8.879, 8.308, 6.99], [5.941, 3.53, 11.391], [3.632, 4.993, 7.696], [3.628, 3.132, 5.663], [1.494, 8.298, 12.821], [10.33, 10.167, 10.01], [7.036, 7.243, 16.799], [7.262, 5.885, 11.768], [1.202, 9.896, 6.056], [1.726, 8.403, 5.576], [6.642, 4.789, 10.706], [1.096, 9.805, 7.66], [4.09, 7.516, 8.739], [7.354, 10.024, 5.577], [0.068, 2.146, 11.089], [2.251, 3.412, 10.244], [0.872, 2.787, 9.782], [10.402, 6.494, 5.843], [4.14, 9.41, 23.257], [9.397, 9.405, 23.269], [5.287, 0.657, 23.691], [0.314, 7.612, 18.397], [0.176, 8.137, 16.528], [0.361, 2.405, 21.872], [5.448, 2.438, 18.294], [5.612, 5.909, 21.872], [5.283, 4.16, 23.686], [1.645, 5.858, 17.929], [4.136, 5.906, 23.256], [8.143, 2.405, 21.686], [3.118, 9.452, 19.531], [1.478, 0.657, 22.154], [6.943, 4.169, 19.956], [0.006, 4.474, 18.665], [2.177, 5.741, 14.816], [2.841, 5.931, 19.577], [0.364, 9.406, 21.874], [8.138, 5.908, 21.685], [6.948, 0.66, 20.042], [1.543, 4.258, 20.003], [4.301, 4.586, 19.553], [1.473, 7.656, 22.15], [5.955, 5.931, 19.568], [3.772, 2.423, 19.418], [4.226, 7.386, 19.434], [2.847, 0.662, 23.63], [0.04, 0.894, 18.648], [0.04, 7.651, 23.684], [2.078, 4.324, 16.144], [5.282, 7.657, 23.688], [9.607, 6.183, 18.936], [4.206, 0.533, 19.735], [8.101, 0.657, 23.648], [2.532, 0.785, 16.265], [4.137, 2.406, 23.259], [8.468, 0.603, 18.101], [2.886, 5.903, 21.668], [6.881, 7.722, 20.059], [1.474, 4.155, 22.152], [2.892, 9.418, 21.669], [2.087, 2.565, 15.315], [5.618, 9.41, 21.877], [7.407, 2.427, 18.852], [7.639, 3.229, 16.958], [2.843, 4.158, 23.625], [9.395, 2.402, 23.269], [0.358, 5.904, 21.869], [7.502, 8.653, 17.549], [8.098, 7.657, 23.642], [6.728, 4.157, 22.168], [0.04, 4.154, 23.687], [1.477, 0.427, 19.996], [2.89, 2.404, 21.668], [1.66, 7.729, 19.953], [2.844, 7.659, 23.62], [0.326, 0.657, 16.719], [7.832, 9.472, 19.47], [2.456, 2.279, 17.946], [9.392, 5.903, 23.268], [9.862, 9.315, 19.034], [8.097, 4.156, 23.642], [8.147, 9.414, 21.686], [8.436, 4.611, 15.519], [0.044, 0.654, 23.689], [9.652, 2.693, 19.073], [6.732, 0.658, 22.172], [6.525, 4.842, 14.985], [5.617, 2.407, 21.878], [6.727, 7.658, 22.169], [9.005, 3.291, 14.058], [4.599, 6.155, 14.728], [9.063, 0.338, 12.299], [0.192, 1.707, 14.356], [8.359, 6.613, 16.167], [4.053, 4.592, 16.322], [6.367, 6.107, 17.725], [1.026, 7.622, 10.847], [9.393, 4.527, 12.447], [5.344, 9.543, 14.706], [2.486, 9.727, 17.704], [9.487, 5.856, 13.989], [8.041, 8.438, 12.215], [10.471, 4.295, 16.673], [0.927, 5.105, 11.828], [4.51, 0.721, 15.868], [0.514, 7.215, 14.544], [9.137, 9.708, 16.293], [5.512, 3.014, 15.979]]}, "structure_after_r2SCAN": {"cell_angstrom": [10.5, 10.5, 29.0], "elements": "O O O Si O Si O Si O O O Si Si O Si O Si O O Si O O O Si Si O O O Si Si O Si O Si O Si O Si O Si O O Si O Si O O O O Si O O O O O O O O O O Si O Si O Si O O O O O Si O Hf Hf O Hf O O O O O O Hf O Hf Hf O Hf O Hf O O O O O Hf Hf Hf O O Hf O Hf O O O O Hf Hf O O O Hf O O O Hf O O Hf O O O Hf O O O O O O Hf O Hf O O O Hf O O Hf O O Hf O Dy O Na O O O Na Dy Dy O O O O O O Dy Dy Dy", "tags": "111010011010001111101001000000111001010101100100101101010011110010001110222112122122121111221112111212121121212122121122212221212111212212121221111111111111111111", "positions_angstrom": [[2.705, 5.897, 10.08], [4.057, 1.934, 11.4], [4.759, 0.056, 9.865], [3.048, 6.274, 8.541], [5.677, 5.565, 9.675], [3.704, 4.766, 6.076], [3.866, 1.414, 7.586], [3.667, 0.429, 10.997], [2.192, 11.106, 14.371], [5.513, 8.206, 5.461], [5.138, 2.574, 13.736], [8.765, 9.824, 6.394], [5.03, 0.634, 8.403], [2.208, 0.648, 5.637], [2.605, 9.7, 13.663], [9.374, 9.386, 14.159], [5.626, 7.109, 9.094], [7.39, 10.946, 14.277], [8.462, 1.589, 9.902], [8.962, 6.721, 6.585], [3.69, 9.005, 14.635], [8.94, 5.704, 7.864], [10.147, 10.12, 5.549], [2.449, 4.664, 11.154], [7.987, 1.631, 8.38], [7.657, 6.452, 5.614], [0.04, 3.918, 9.022], [5.44, 9.821, 7.511], [5.764, 9.775, 5.904], [8.961, 4.293, 8.661], [5.116, 7.255, 12.548], [8.206, 9.956, 13.268], [1.018, 1.643, 8.616], [3.611, 1.467, 5.986], [2.461, 5.691, 5.473], [6.485, 7.618, 11.824], [8.666, 0.412, 7.583], [9.573, 0.886, 10.82], [1.766, 6.825, 7.719], [1.113, 0.095, 9.067], [6.324, 6.992, 7.658], [8.132, 4.436, 10.053], [4.756, 3.111, 12.294], [6.371, 1.542, 8.453], [6.106, 6.777, 6.053], [6.208, 8.591, 15.241], [8.414, 3.063, 7.731], [5.112, 5.533, 5.65], [3.662, 10.098, 12.374], [1.471, 6.856, 6.11], [6.311, 8.024, 10.211], [2.308, 10.53, 10.159], [4.819, 0.511, 5.309], [3.695, 4.378, 12.146], [8.879, 8.308, 6.99], [6.104, 3.673, 11.496], [3.632, 4.993, 7.696], [3.628, 3.132, 5.663], [1.4, 8.803, 13.166], [10.307, 10.204, 9.966], [7.245, 8.086, 16.397], [7.348, 6.143, 11.664], [1.202, 9.896, 6.056], [1.726, 8.403, 5.576], [6.701, 4.942, 10.745], [1.096, 9.805, 7.66], [4.09, 7.516, 8.739], [7.354, 10.024, 5.577], [0.155, 2.126, 11.069], [2.303, 3.372, 10.171], [0.9, 2.785, 9.74], [10.402, 6.494, 5.843], [4.212, 10.382, 22.95], [9.469, 10.377, 22.962], [5.359, 1.629, 23.384], [0.477, 8.775, 18.181], [0.15, 9.21, 16.336], [0.433, 3.377, 21.566], [5.487, 3.39, 18.146], [5.684, 6.881, 21.565], [5.355, 5.132, 23.379], [1.66, 6.914, 17.644], [4.208, 6.878, 22.95], [8.215, 3.377, 21.379], [3.304, 10.267, 19.297], [1.55, 1.629, 21.848], [7.03, 5.175, 19.648], [0.012, 5.589, 18.375], [2.193, 6.434, 14.64], [2.884, 6.872, 19.275], [0.436, 10.379, 21.567], [8.21, 6.881, 21.379], [6.995, 1.572, 19.763], [1.568, 5.249, 19.666], [4.357, 5.56, 19.251], [1.545, 8.628, 21.844], [6.02, 6.887, 19.225], [3.754, 3.339, 19.181], [4.296, 8.364, 19.099], [2.919, 1.634, 23.323], [0.036, 1.935, 18.454], [0.112, 8.623, 23.377], [2.129, 4.962, 15.894], [5.355, 8.629, 23.381], [9.717, 7.334, 18.67], [4.232, 1.46, 19.39], [8.173, 1.629, 23.341], [2.494, 1.575, 16.189], [4.21, 3.378, 22.952], [8.491, 1.541, 17.85], [2.958, 6.875, 21.361], [6.929, 8.67, 19.736], [1.546, 5.127, 21.845], [2.964, 10.39, 21.362], [2.211, 3.248, 14.982], [5.69, 10.382, 21.571], [7.458, 3.346, 18.704], [7.648, 3.983, 16.738], [2.915, 5.13, 23.318], [9.467, 3.375, 22.962], [0.43, 6.876, 21.562], [7.738, 9.457, 17.207], [8.17, 8.63, 23.336], [6.8, 5.13, 21.861], [0.112, 5.126, 23.38], [1.534, 1.58, 19.73], [2.962, 3.377, 21.361], [1.803, 8.696, 19.738], [2.916, 8.631, 23.313], [0.37, 1.624, 16.537], [7.918, 10.39, 19.188], [2.486, 3.243, 17.621], [9.464, 6.875, 22.961], [9.948, 10.37, 18.905], [8.169, 5.128, 23.335], [8.219, 10.387, 21.38], [8.41, 5.173, 15.244], [0.116, 1.626, 23.382], [9.663, 3.759, 18.78], [6.804, 1.63, 21.865], [6.512, 5.341, 14.684], [5.689, 3.379, 21.572], [6.8, 8.63, 21.862], [9.069, 3.73, 13.94], [4.661, 6.93, 14.718], [8.928, 0.458, 12.176], [0.529, 2.356, 13.833], [8.505, 7.202, 15.891], [4.096, 5.237, 16.11], [6.368, 7.089, 17.339], [1.628, 7.45, 11.494], [9.449, 4.878, 12.281], [5.257, 10.635, 14.616], [2.304, 10.454, 17.604], [9.484, 6.312, 13.674], [7.381, 8.831, 12.428], [10.541, 5.236, 16.381], [1.066, 5.054, 11.833], [4.517, 1.454, 16.107], [0.236, 7.691, 14.762], [9.149, 10.758, 16.005], [5.526, 3.654, 15.87]]}, "notes_on_the_results": {"known_limit": "Where our DFT code holds a lanthanide's 4f shell in the core, it uses pslibrary's PAW files with an added f projector. That projector was set by agreement with VASP, so a repeat in VASP isn't wholly independent. "}, "run_times": ["melt and quench of 2 cells with the learned potential PET-MAD, 64 runs (162 atoms): 2,286 to 7,151 s each on 4 vCPUs (AMD EPYC, Intel Xeon).", "r²SCAN relaxation in our DFT code, 127 runs (162 atoms): 120 to 1,140 s each on 16 vCPUs (AMD EPYC, Intel Xeon).", "HSE06 single point in our DFT code, 4 runs (162 atoms): 818 to 1,476 s each on 16 vCPUs (Intel Xeon)."]}